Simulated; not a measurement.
{"formula": "AgCuGa2Te2Se2", "space_group": "C2", "property": "band gap under pressure", "method": {"name": "r²SCAN+rVV10, from cells of slightly less and more volume with the shape and atoms relaxed, at 0 K", "program": "dft", "known_error": "In our tests of r²SCAN on nine mostly stiff crystals without moments, the gap's dE/d ln V was on average 1.0 eV from the measured one and its dE/dP 7 meV per GPa, though a soft crystal's error per GPa can be many times that."}, "notes": ["The slopes leave out spin–orbit coupling, which can change them.", "The remaining notes are on the crystal's structure and ground state.", "r²SCAN+rVV10 puts Cu's and Ag's filled d levels too high, so such a compound's gap is typically 0.6 to 1.1 eV too narrow, and can close.", "With spin–orbit coupling a gap in r²SCAN+rVV10 is usually too narrow, so it needn't be nearer the real one than the gap without."], "values": {"gap_slope_with_pressure_meV_per_GPa": 55.3, "gap_slope_with_log_volume_eV": -3.26, "least_direct_gap_slope_with_log_volume_eV": -3.26, "hydrostatic_bulk_modulus_GPa": 58.9}, "structure": {"cell": {"a": 8.38, "b": 11.56, "c": 5.911, "beta": 134.21}, "sites": [["Ag", "2a", 0, 0, 0], ["Cu", "2b", 0, 0.7792, 0.5], ["Ga", "2a", 0, 0.5096, 0], ["Ga", "2b", 0, 0.2717, 0.5], ["Te", "4c", 0.2378, 0.6477, 0.9853], ["Se", "4c", 0.2315, 0.3855, 0.466]], "relaxed_in": "r²SCAN+rVV10", "starting_structure": "a calculated one from the Materials Project"}, "ground_state": {"method": "r²SCAN+rVV10", "program": "dft", "energy_above_hull_meV_per_atom": 34, "band_gap_eV": 0.6, "band_gap_with_spin_orbit_eV": 0.48, "magnetic_order": "none"}, "notes_on_the_results": {"notes": ["With 2% less and more volume (steps of 0.02 in ln V), and the shape and atoms relaxed, the pressure changes by +1.24 and −1.12 GPa, which is a bulk modulus of 58.9 GPa. Each 1% of volume changes a by 0.36%, b by 0.33% and c by 0.36%, and the angles too.", "The r²SCAN+rVV10 gap changes by +65 meV when squeezed and by −65 meV when stretched, so dE/d ln V is −3.26 eV and dE/dP is 55.3 meV per GPa.", "The gap stays direct, so the least direct gap has nearly the same slope."]}, "run_times": {"this_property": ["r²SCAN+rVV10 relaxation in a fixed cell, 7 runs (8 atoms, 200 k-points): from 18 s (1 step) to 40 s (5 steps) on 16 vCPUs, summing to 3.3 min.", "r²SCAN+rVV10 single point with band energies, 3 runs (8 atoms, bands at 51 k-points): from 10 s (128 k-points) to 12 s (120 k-points) on 16 vCPUs (AMD EPYC), summing to 32 s.", "Together these used 61 vCPU-minutes."]}}